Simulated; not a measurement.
{"fragment": "MoH2(cyclo[CCHCHCHCH])Cp", "formula": "MoC10H11", "abbreviations": {"Cp": "cyclopentadienyl, C5H5"}, "face": "tetragonal MoSi₂(110)", "about": "Part of a network of reactions for the thermal atomic layer deposition of MoSi2 on itself. The slab was cut from the crystal at rev-vdW-DF2's lattice (a = 3.215, c = 7.867 Å), and is 6.8 Å thick, with its lowest 50% of atoms held and Mo and Si outermost. In rev-vdW-DF2 its surface energy is 8% above that of the lowest face that was tried, (112), at chemical potentials midway between those of the film's equilibria with its two neighbouring solids. In rev-vdW-DF2's tests of this slab with Cl, CO and an adatom, a finer k-mesh than the energies' moved an energy of adsorption by up to 0.005 eV (0.2%), a wider cell (where the site was the same) by 0.007 eV (0.3%), and more held layers by 0.04 eV (2.1%), where the percentages are of those energies' mean size. The film is taken to be this form of the crystal, though it may grow in another, or be amorphous.", "method": "Plane-wave PAW DFT. rev-vdW-DF2 made the structures and vibrations, from starts that learned potentials proposed, and r²SCAN+rVV10, optB88-vdW and RPBE are single points on those structures. optB88-vdW is close kin to rev-vdW-DF2, so their agreement shows little, and RPBE has no dispersion, so it binds large fragments too weakly. A star marks what is adsorbed. Each fragment is alone in its cell on a clean face, where a film that grows is crowded and rough. Energies are electronic, with no zero-point energy unless they say so. The slab is Mo36Si72, with its lowest 54 atoms held, in a cell of 1.61 nm² by 25 Å, with a dipole correction. Its k-mesh is 2×2 shifted for structures and 3×3 shifted for energies, which are extrapolated from a Gaussian smearing of 0.2 eV. Each energy had a search for lower electronic states. rev-vdW-DF2's also tested for a magnet, and the other methods have spin only where it found one. Free molecules and solids were relaxed in rev-vdW-DF2 too, in cells and meshes of their own, and each method has one cutoff for them and the slab. Atoms count as bonded within 1.22 times the sum of their covalent radii plus 0.1 Å, and hollows of different stacking aren't told apart. Wavenumbers are with the slab held still, so by the reduced mass the stretch of a bond to one of its atoms is too low, by up to about half where that atom is much the lighter.", "search": "The learned potential PET-MAD relaxed 112 starts, which were made by docking it at random sites. It then tried 96 changes to the lowest. Another learned potential relaxed 144 more starts. DFT relaxed 4 of the proposed structures.", "known_errors": ["Against 9 binding energies of H, O and small molecules on Ru, Rh and Ir, derived from measurements, the mean absolute error was 0.33 eV (29% of the mean size) in rev-vdW-DF2, 0.49 (43%) in r²SCAN+rVV10, 0.33 (29%) in optB88-vdW and 0.29 (25%) in RPBE. In rev-vdW-DF2, all of them were too strong. RPBE's error is mostly that of NH₃ and two alkanes, which it binds too weakly or not at all. In rev-vdW-DF2, 7 differences between them of over 0.2 eV (0.61 on average) were 25% off, and 100% had the right sign. So rev-vdW-DF2 missed our pass mark (0.2 eV and 25%, with differences under 50% off and 85% right in sign). Trends between faces are barely tested. No measured case had a halogen, a precursor or a large ligand, or was on Mo or a compound.", "In all 26 whole reactions that were checked against tabulated enthalpies (of metal halides, carbonyls and RuO₄), all four methods put the way from the gaseous precursor to the film too far uphill, by a mean 1.6 to 1.9 eV a molecule (47% to 57% of the mean size). Their spread doesn't show this error, and how it's shared among the steps is unknown.", "A random 75 early fragments were searched again, about three times as hard and from another seed. In rev-vdW-DF2 that found a state over 0.1 eV lower (3% of a mean formation energy) in 6 of them, by at most 0.8 eV. The larger ones among them had had about 50 to 65 starts on PET-MAD, where later ones have 112."], "first_starts_that_became_something_else_on_PET-MAD": {"MoH(cyclo[CCHCHCHCH])(Cp)* + H*": 13, "Mo(cyclo[CCHCHCHCH])Cp(H2)*": 7, "MoHCp2*": 6, "MoH2([CH]1[CH][CH][C]([CH]2[CH][CH][CH][CH]2)[CH]1)*": 5, "others": 1}, "formation_energy_eV": {"reaction": "Mo(solid) + 10 CH4(g) → MoH2(cyclo[CCHCHCHCH])(Cp)* + 14.5 H2(g)", "rev-vdW-DF2": 8.4, "r²SCAN+rVV10": 9.78, "optB88-vdW": 8.51, "RPBE": 11.75, "range": "3.35 eV, 35% of their mean size (1.38 eV without RPBE)", "signs": "agree"}, "in_rev-vdW-DF2": {"bonded": "Mo to 2 Mo and 2 Si; C to 1 Mo and 1 Si; C to 1 Mo (×4); H to 1 Mo (×2)", "bonds_to_the_slab_Å": {"Mo1–Si(s)": [2.48, 2.49], "Mo1–Mo(s)": [3.1, 3.16], "C12–Si(s)": [2.37], "C12–Mo(s)": [2.43], "C13–Mo(s)": [2.36], "C15–Mo(s)": [2.33], "C17–Mo(s)": [2.33], "C19–Mo(s)": [2.36], "H21–Mo(s)": [1.92], "H22–Mo(s)": [1.93]}, "own_bonds_Å": {"Mo1–C2": 2.34, "Mo1–C4": 2.3, "C2–C4": 1.43, "Mo1–C6": 2.32, "C4–C6": 1.44, "Mo1–C8": 2.35, "C6–C8": 1.42, "Mo1–C10": 2.35, "C2–C10": 1.43, "C8–C10": 1.42, "Mo1–C12": 2.2, "C12–C13": 1.45, "C13–C15": 1.43, "C15–C17": 1.43, "C12–C19": 1.45, "C17–C19": 1.43, "Mo1–H21": 1.85, "Mo1–H22": 1.86}, "bader_charge_e": -0.8, "bader_charges_e": {"Mo1": 1.02, "C2": -0.13, "C4": -0.14, "C6": -0.13, "C8": -0.12, "C10": -0.11, "C12": -0.37, "C13": -0.17, "C15": -0.14, "C17": -0.14, "C19": -0.17}, "work_function_eV": {"clean": 4.45, "with_it": 3.86}, "d_band_centre_of_the_bonded_atoms_when_clean_eV": -0.11, "largest_move_of_a_slab_atom_Å": 0.44, "wavenumbers_cm-1": "41 56 77 122 136 143 173 239 257 279 337 341 348 367 379 572 581 583 597 607 617 785 794 808 810 816 817 822 822 851 868 888 892 901 983 989 997 1001 1034 1043 1049 1085 1099 1105 1125 1140 1200 1242 1263 1320 1342 1353 1357 1374 1387 1403 1412 3085 3086 3105 3115 3127 3129 3138 3149 3157", "poses_and_their_eV_above_it_on_the_structures_mesh": [["Mo to 2 Mo and 2 Si; C to 1 Mo and 1 Si; C to 1 Mo (×4); H to 1 Mo (×2)", 0.0], ["Mo to 2 Mo and 2 Si; C to 1 Mo and 1 Si; C to 1 Mo (×4); H to 1 Mo (×2)", 0.02]], "structure_Å": "Mo1 0.00 0.00 2.11; C2 -1.50 1.38 3.26; H3 -2.05 2.19 2.78; C4 -1.92 0.02 3.38; H5 -2.85 -0.39 3.00; C6 -0.92 -0.69 4.12; H7 -0.95 -1.75 4.39; C8 0.12 0.22 4.44; H9 1.04 -0.01 4.98; C10 -0.23 1.50 3.91; H11 0.36 2.40 3.97; C12 1.92 -1.06 2.14; C13 2.14 -2.49 2.26; H14 1.34 -3.23 2.33; C15 3.52 -2.79 2.46; H16 3.95 -3.77 2.67; C17 4.23 -1.55 2.45; H18 5.28 -1.42 2.67; C19 3.26 -0.52 2.25; H20 3.49 0.55 2.33; H21 -0.56 -1.73 1.78; H22 1.17 1.41 1.78; Si(s) 1.11 -0.60 -0.04; Si(s) -1.21 0.76 0.08; Mo(s) -1.11 -1.92 -0.05; Mo(s) 1.14 2.00 -0.05; Mo(s) 3.33 -1.87 0.33"}, "notes_on_the_results": {"doubts": ["It has a ring that lies on the slab, and holds its Mo by only one carbon, so it's well on the way to splitting."]}, "run_times": ["a search for a fragment's poses with the learned potential PET-MAD (130 atoms): 1,463 s on 16 vCPUs (AMD EPYC).", "relaxations with a learned potential, and not DFT (130 atoms): 49 s on one shared H100.", "rev-vdW-DF2 relaxation of a slab, 5 runs (108 to 130 atoms): 53 to 1,104 s each on 16 vCPUs (AMD EPYC, Intel Xeon).", "rev-vdW-DF2 single point on a slab, with a search for lower electronic states, 3 runs (108 to 130 atoms): 39 to 999 s each on 16 vCPUs (AMD EPYC, Intel Xeon).", "r²SCAN+rVV10 single point on a slab, with a search for lower electronic states, 2 runs (108 to 130 atoms): 238 to 594 s each on 16 vCPUs (AMD EPYC, Intel Xeon).", "optB88-vdW single point on a slab, with a search for lower electronic states, 2 runs (108 to 130 atoms): 76 to 143 s each on 16 vCPUs (AMD EPYC, Intel Xeon).", "RPBE single point on a slab, with a search for lower electronic states, 2 runs (108 to 130 atoms): 61 to 95 s each on 16 vCPUs (AMD EPYC, Intel Xeon).", "rev-vdW-DF2 force constants of an adsorbate by finite differences in the DFT code, 4 runs (130 atoms): 798 to 2,142 s each on 16 vCPUs (AMD EPYC, Intel Xeon)."]}